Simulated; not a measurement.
{"defect": "Zn in place of Al", "place": "2.0 Å into the amorphous Al₂O₃ from interface 2, amorphous InGa₃Zn₂O₈ over amorphous Al₂O₃", "stack": "amorphous Al₂O₃ on amorphous InGa₃Zn₂O₈", "series": ["Zn on the Al site of amorphous Al₂O₃ in a stack of amorphous Al₂O₃ on amorphous InGa₃Zn₂O₈, by its depth at interface 2, amorphous InGa₃Zn₂O₈ over amorphous Al₂O₃"], "model": "The clean cell has 270 atoms and is 11.0 × 11.0 Å in the plane. It repeats 14 Å of amorphous InGa₃Zn₂O₈ and 11 Å of amorphous Al₂O₃, with no vacuum. The periodic stack has 14 Å of amorphous InGa₃Zn₂O₈ and 11 Å of amorphous Al₂O₃, with two abrupt interfaces and no hydrogen. Both glasses were melted and quenched together, with walls to keep their cations from mixing, on the learned potential NEP89, and then annealed on the learned potential PET-MAD, while a restraint kept the layers from polarising along the normal. This one was chosen from 8 that r²SCAN relaxed, by their energies, gaps, built-in fields and odd coordinations. It was quenched as InGaZnO₄, and Ga then replaced half of the In, evenly in depth and on the sites with fewer neighbours. r²SCAN aged it by keeping whichever of 1022 local disturbances lowered it, and relaxed its atoms and its period at a fixed area. The glass rearranged on that replacement, with atoms moving by up to 2.2 Å, so a site may have other neighbours than in the InGaZnO₄ stack. It is one model of many possible local structures.", "method": "Plane-wave PAW DFT in our DFT code, with waves that fade out about a cutoff of 510 eV and end at 561, the one k-point (¼, ¼, ¼) and 0.01 eV of Gaussian smearing. The meta-GGA r²SCAN and the screened hybrid HSE06 each relaxed all the atoms, at a fixed lattice. The learned potential PET-MAD, which knows no charge, relaxed 50 starts near this site and proposed 18 forms. Rough neutral single points, and then the relaxed states' orbitals, suggested which charges could be stable with the Fermi level between about 0.1 and 4.5 eV on HSE06's scale below. No charge past ±4 was tried, nor past ±2 in a cell that differs from the clean one only by an O atom or an added H. r²SCAN relaxed the likeliest forms, and some that were built by rule, with the charge +3, +2, +1, 0 or −1. In each charge that it held, it also relaxed any new form among the lowest two that another learned potential found from those forms and 32 or more distortions. That search had two rounds, whose starts and forms are counted together, repeats included. The second had more and other distortions, and handed up to twice as many forms to r²SCAN. HSE06 relaxed the lowest of them and further starts, with the charge +1, 0 or −1. Each charge's lowest state was then solved again, in every functional, with a free spin and a search for lower electronic states. A charge counts only if it stays at the defect. Its periodic images are removed by this study's own solution of Komsa and Pasquarello's model, with a Gaussian charge and a fitted dipole between layers of calculated permittivity, lined up at the far atoms. As a check, HSE06 relaxed each state again in a cell of twice the area, without that search. A layer's band edges are calculated apart, in the same functional on a k-mesh, and lined up by the potential at its inner atoms. They are the bulk material's, and lack a thin layer's confinement, though a monolayer's are those of the lone sheet. A crystal's have r²SCAN's shift from spin–orbit coupling, which nothing else has, and a glass's lie in the tails of its bands. No energy has vibrations or temperature.", "known_errors": "Against 10 measured levels of dangling bonds at Si and SiC under SiO₂, HSE06 was 0.58 eV off on average (28% of the gap). That failed our check, as it did no better between like cases than predicting no change. On Si its +1/0 levels were on average 0.31 eV too low (28%), and its 0/−1 levels 0.13 eV too high (12%). On SiC those of a C adatom over a second-layer C, which may not be the measured centre, were 2.01 eV too high (62%). Against 46 measured levels of main-group defects in bulk crystals, placed in the middle of such stacks' channels, HSE06 gave a value for 43, and was 0.13 eV off on average (7% of the gap). That missed our marks, but beat predicting no change between like cases. Against 24 measured levels of transition metals placed likewise, HSE06 was 0.18 eV off on average (13% of the gap). That passed our check. Against 9 measured levels in insulators, which are less surely assigned, HSE06 gave a value for 7, and was 0.54 eV off on average (8% of the insulator's calculated gap), mostly too low. That missed our marks, but beat predicting no change between like cases. Against 36 measured valence offsets at insulators, HSE06 was 0.73 eV off on average (36% of their size), mostly too low. That missed our marks, but beat predicting no change between like cases. HSE06's isotropic hyperfine couplings were a median of 22% from 9 measured ones. That missed our marks, but beat predicting no change between like cases. A 4×4 k-mesh moved r²SCAN's formation energies of seven defects by up to 0.03 eV (about 1%) in a stack on Si that is 12 Å wide, and a Si vacancy's by 0.18 eV (about 5%) in one of 11 Å. The search for forms had one round unless the method says two, and it can miss a lower one, above all in a glass. After one round, a harder search put some charge over 0.1 eV lower in r²SCAN in 18 of 70 random defects, by 0.55 eV on average (19% of those formation energies) and up to 1.3. After two, a third round did so in 8 of 50 others, by 0.47 eV on average (23% of those formation energies) and up to 1.0. A state with fewer than two unpaired electrons had our DFT code's light search for lower electronic states, and its standard one lowered none of 180 such states. In 139 defects, VASP's r²SCAN levels on the same structures differed by 0.02 eV on average (0.8% of the first layer's HSE06 gap).", "notes": ["In HSE06's charge +1 the stack's own anions have bonded to each other (O73–O135), which takes two holes. A level that makes such a bond may be the stack's own, and the search reaches it beside only some defects.", "In a cell of twice the area, charge +1 relaxed to other bonds, which is part of its change there.", "The defect may have further levels in its own layer's wider gap, since a charge whose orbital lies in the bands of amorphous InGa₃Zn₂O₈ can't be kept on it here.", "In HSE06 the valence band of amorphous Al₂O₃ reaches into the gap of amorphous InGa₃Zn₂O₈, to 0.34 eV, so a level or a Fermi level under that lies in that band."], "conventions": "Edges, levels and orbitals count from each functional's own valence edge of amorphous InGa₃Zn₂O₈, where that layer comes nearest to the defect. A formation energy has the Fermi level there, and exchanges atoms with hcp Zn and fcc Al. A solid element has its r²SCAN structure, a dense k-mesh, and no spin unless it's Cr, Mn, Fe, Co or Ni. A hybrid's energy for a metal is a doubtful zero, as the program often warned there of an unstable state, and its search lowered Co and Ni by 0.1 to 0.3 eV an atom. Atoms keep their numbers in the clean stack. The near atoms' places count from the defect's centre, with z across the layers. Each is at its periodic image nearest that, so a bond may cross the cell's edge. An IAO charge is an atom's charge in our DFT code's intrinsic atomic orbitals. A distortion includes any shift of whole layers against each other, which so small a cell can exaggerate.", "the_site_in_the_clean_stack_in_HSE06": {"atoms": [{"atom": "Al160", "bonds_angstrom": ["O 1.689", "O 1.777", "O 1.778", "O 1.824"], "bond_angles_degrees": [103.1, 104.1, 105.7, 105.8, 116.3, 120.2], "iao_charge": 1.34}]}, "band_edges_eV": {"HSE06": {"amorphous InGa₃Zn₂O₈": {"valence": 0.0, "conduction": 2.86}, "amorphous Al₂O₃": {"valence": 0.34, "conduction": 5.78}}, "HISS": {"amorphous InGa₃Zn₂O₈": {"valence": 0.0, "conduction": 3.81}, "amorphous Al₂O₃": {"valence": 0.3, "conduction": 6.81}}, "TASK": {"amorphous InGa₃Zn₂O₈": {"valence": 0.0, "conduction": 2.71}, "amorphous Al₂O₃": {"valence": 0.23, "conduction": 6.35}}, "r²SCAN": {"amorphous InGa₃Zn₂O₈": {"valence": 0.0, "conduction": 1.71}, "amorphous Al₂O₃": {"valence": 0.3, "conduction": 4.67}}}, "lowest held charges as the Fermi level rises through the gap of amorphous InGa₃Zn₂O₈": {"HSE06": ["+1", "−1"], "HISS": ["+1", "−1"], "TASK": ["+1", "0", "−1"], "r²SCAN": ["+1", "0", "−1"]}, "charge_transition_levels": [{"charges": "+1/0", "eV": {"HSE06": 1.65, "HISS": 2.25, "TASK": 0.22, "r²SCAN": 0.46}, "against amorphous InGa₃Zn₂O₈": {"in the gap": ["HSE06", "HISS", "TASK", "r²SCAN"]}, "in_HSE06": {"both_charges_can_be_the_lowest": false, "mass_weighted_distortion_angstrom_root_u": 6.9, "note": "The two charges differ in their bonds, so the distortion and any relaxation energy include that rebonding, which may have a barrier.", "from the edges of amorphous InGa₃Zn₂O₈, eV": {"over_valence": 1.65, "under_conduction": 1.21}, "from the edges of amorphous Al₂O₃, eV": {"over_valence": 1.31, "under_conduction": 4.13}, "eV in a cell of twice the area": 1.66}}, {"charges": "+1/−1", "eV": {"HSE06": 1.6, "HISS": 2.17, "TASK": 0.38, "r²SCAN": 0.59}, "against amorphous InGa₃Zn₂O₈": {"in the gap": ["HSE06", "HISS", "TASK", "r²SCAN"]}, "in_HSE06": {"both_charges_can_be_the_lowest": true, "mass_weighted_distortion_angstrom_root_u": 11.9, "note": "The two charges differ in their bonds, so the distortion and any relaxation energy include that rebonding, which may have a barrier.", "from the edges of amorphous InGa₃Zn₂O₈, eV": {"over_valence": 1.6, "under_conduction": 1.26}, "from the edges of amorphous Al₂O₃, eV": {"over_valence": 1.26, "under_conduction": 4.18}, "eV in a cell of twice the area": 1.58}}, {"charges": "0/−1", "eV": {"HSE06": 1.54, "HISS": 2.1, "TASK": 0.53, "r²SCAN": 0.72}, "against amorphous InGa₃Zn₂O₈": {"in the gap": ["HSE06", "HISS", "TASK", "r²SCAN"]}, "in_HSE06": {"both_charges_can_be_the_lowest": false, "note": "The two charges differ in their bonds, so the distortion and any relaxation energy include that rebonding, which may have a barrier.", "from the edges of amorphous InGa₃Zn₂O₈, eV": {"over_valence": 1.54, "under_conduction": 1.32}, "from the edges of amorphous Al₂O₃, eV": {"over_valence": 1.2, "under_conduction": 4.23}, "at the fixed atoms of charge 0": {"vertical_level_eV": 3.41, "relaxation_energy_eV": 1.87}, "eV in a cell of twice the area": 1.5}}], "U = E(q+1) + E(q−1) − 2E(q), in eV, by q": {"0": {"HSE06": -0.1, "HISS": -0.15, "TASK": 0.31, "r²SCAN": 0.26}}, "charge_states": [{"charge": "+1", "formation_energy_eV": {"HSE06": 3.83, "HISS": 3.45, "r²SCAN": 5.01}, "in_HSE06": {"net_spin_moment_mu_B": 0, "atoms": [{"atom": "Zn271", "bonds_angstrom": {"O244": 1.876, "O194": 1.908, "O89": 2.015, "O135": 2.048}, "bond_angles_degrees": [87.3, 87.4, 104.2, 106.6, 123.0, 140.9], "iao_charge": 1.56}, {"atom": "Ga5", "bonds_angstrom": {"O257": 1.87, "O121": 1.887, "O89": 1.94, "O96": 1.941, "O73": 2.173}, "iao_charge": 1.1, "iao_charge_in_the_clean_stack": 1.11}, {"atom": "O135", "bonds_angstrom": {"O73": 1.474, "Al166": 1.833, "Zn271": 2.048}, "bond_angles_degrees": [102.1, 103.4, 131.1], "iao_charge": -0.54, "iao_charge_in_the_clean_stack": -0.84}, {"atom": "Ga32", "bonds_angstrom": {"O256": 1.858, "O257": 1.861, "O80": 1.869, "O209": 1.892}, "bond_angles_degrees": [79.9, 100.7, 101.3, 119.1, 120.4, 132.5], "iao_charge": 1.13, "iao_charge_in_the_clean_stack": 1.13}, {"atom": "O73", "bonds_angstrom": {"O135": 1.474, "Al181": 1.877, "Ga5": 2.173}, "bond_angles_degrees": [92.9, 95.6, 143.9], "iao_charge": -0.43, "iao_charge_in_the_clean_stack": -0.95}, {"atom": "Al166", "bonds_angstrom": {"O139": 1.708, "O209": 1.742, "O208": 1.771, "O135": 1.833}, "bond_angles_degrees": [94.0, 99.9, 109.0, 110.9, 113.6, 124.9], "iao_charge": 1.37, "iao_charge_in_the_clean_stack": 1.34}, {"atom": "O82", "bonds_angstrom": {"Al172": 1.884, "Al153": 1.912, "Al171": 2.113, "Al176": 2.121}, "bond_angles_degrees": [87.5, 90.1, 94.1, 96.6, 97.4, 172.9], "iao_charge": -0.87, "iao_charge_in_the_clean_stack": -0.87}, {"atom": "Al149", "bonds_angstrom": {"O105": 1.736, "O134": 1.755, "O204": 1.758, "O130": 1.786}, "bond_angles_degrees": [93.0, 93.8, 114.5, 115.9, 117.6, 117.7], "iao_charge": 1.3, "iao_charge_in_the_clean_stack": 1.29}], "new_bonds_angstrom": {"Ga5–O73": 2.17, "O73–O135": 1.47, "O73–Al181": 1.88, "O82–Al176": 2.12, "O89–Zn271": 2.01, "O135–Al166": 1.83, "O135–Zn271": 2.05, "Al170–O222": 2.13, "O194–Zn271": 1.91, "O244–Zn271": 1.88}, "broken_bonds_angstrom": {"Ga5–O135": 2.74, "Ga32–O135": 3.02, "O73–Al166": 2.61, "O82–Al149": 2.63, "O135–Al181": 2.45, "Al165–O222": 2.68}, "largest_move_of_a_host_atom_angstrom": {"within 5 Å": 2.24, "beyond": 0.32}, "included_correction_for_periodic_images_eV": 0.04, "near_atoms_angstrom": {"Zn271": [0.1, -0.03, 0.01], "O244": [0.61, -1.09, -1.45], "O194": [1.14, 1.44, 0.65], "O135": [-1.54, 0.91, 0.8], "O89": [-0.03, -1.34, 1.54], "O73": [-1.07, 1.24, 2.16], "Al181": [0.14, 2.54, 1.54], "O255": [-2.17, -1.09, -1.86], "Al161": [-0.41, -1.1, -2.89], "O236": [-0.3, 2.67, -1.61], "Al165": [2.2, -1.82, -1.3], "Ga5": [-1.24, -0.78, 2.95], "Ga9": [1.7, -1.81, 2.17], "O97": [2.6, -1.97, 0.49], "Al177": [2.81, 1.73, 0.2], "Al166": [-2.43, 2.42, 0.27], "O222": [3.57, 0.27, -0.33], "O208": [-1.18, 3.52, 0.87], "O139": [-2.93, 2.29, -1.36], "O96": [-1.01, -2.68, 3.24], "O257": [-3.05, -0.33, 3.05], "O209": [-3.75, 2.4, 1.41], "O121": [-0.78, -0.21, 4.69], "Ga32": [-3.47, 1.49, 3.04], "O256": [-2.74, 2.02, 4.67], "O80": [-5.26, 2.01, 3.26], "Al176": [-5.39, -1.45, -5.1], "Al171": [3.24, -2.21, -6.94], "Al153": [-4.09, -0.66, -7.45], "O82": [5.21, -1.51, -7.18], "O134": [2.89, -1.76, -8.74], "Al172": [-5.2, -3.27, -7.49], "Al149": [4.38, -1.73, -9.67], "O204": [-5.38, -2.9, -9.26], "O105": [4.94, -0.14, -10.08], "O130": [4.29, -2.24, -11.38]}}, "change of HSE06's formation energy in a cell of twice the area, eV": -0.02, "higher_forms_without_the_electronic_search": {"r²SCAN": [{"eV_higher": 0.15, "net_spin_moment_mu_B": 0, "new_bonds_angstrom": {"Ga5–O73": 2.14, "O73–O135": 1.51, "O73–Al181": 1.88, "O82–Al176": 2.13, "O135–Al166": 1.82, "O135–Zn271": 2.09, "Al170–O222": 2.14, "O194–Zn271": 1.9, "O236–Zn271": 2.14, "O244–Zn271": 1.89}, "broken_bonds_angstrom": {"Ga5–O135": 2.71, "Ga32–O135": 3.04, "O73–Al166": 2.58, "O82–Al149": 2.64, "O135–Al181": 2.52, "Al165–O222": 2.69}}, {"eV_higher": 0.69, "net_spin_moment_mu_B": 0, "new_bonds_angstrom": {"Ga5–O73": 2.13, "O73–O135": 1.51, "O73–Al181": 1.87, "O79–Al165": 1.92, "O82–Al176": 2.18, "O89–Zn271": 1.97, "O97–Al187": 1.81, "O135–Al166": 1.83, "O135–Zn271": 2.16, "Al170–O222": 2.03, "O194–Zn271": 1.89, "O244–Zn271": 1.86}, "broken_bonds_angstrom": {"Ga5–O135": 2.69, "Ga32–O135": 3.11, "O73–Al166": 2.59, "O79–Al161": 2.48, "O79–Al174": 2.68, "O82–Al149": 2.54, "O97–Al165": 3.2, "O135–Al181": 2.48, "Al165–O222": 3.44, "Al187–O249": 2.82}}]}}, {"charge": "0", "formation_energy_eV": {"HSE06": 5.47, "HISS": 5.7, "r²SCAN": 5.47}, "in_HSE06": {"net_spin_moment_mu_B": 1, "atoms": [{"atom": "Zn271", "bonds_angstrom": {"O244": 1.883, "O194": 1.917, "O73": 1.934, "O89": 2.029}, "bond_angles_degrees": [94.1, 98.2, 101.9, 104.8, 120.8, 130.8], "iao_charge": 1.56}, {"atom": "O73", "bonds_angstrom": {"Al166": 1.78, "Zn271": 1.934}, "bond_angles_degrees": [130.8], "iao_charge": -0.67, "iao_charge_in_the_clean_stack": -0.95}], "new_bonds_angstrom": {"O73–Zn271": 1.93, "O89–Zn271": 2.03, "O194–Zn271": 1.92, "O244–Zn271": 1.88}, "largest_move_of_a_host_atom_angstrom": {"within 5 Å": 0.35, "beyond": 0.12}, "hirshfeld_spins": {"O73": 0.69, "O135": 0.23}, "hyperfine_couplings_MHz": [{"atom": "O73", "isotope": "O-17", "isotropic": -55.8, "principal_values": [-291.0, 60.9, 62.6]}, {"atom": "O135", "isotope": "O-17", "isotropic": -49.3, "principal_values": [-133.3, -7.9, -6.7]}, {"atom": "Al166", "isotope": "Al-27", "isotropic": -24.0, "principal_values": [-25.5, -24.7, -21.9]}, {"atom": "Zn271", "isotope": "Zn-67", "isotropic": -17.6, "principal_values": [-19.9, -17.5, -15.2]}], "localised_orbitals": [{"eV": 2.88, "spin": "down", "filling": 0.0, "share_on_the_near_atoms": 0.93, "largest_shares": {"O73": 0.64, "O135": 0.21}}], "included_correction_for_periodic_images_eV": 0.0, "near_atoms_angstrom": {"Zn271": [0.0, 0.0, 0.0], "O244": [0.64, -1.01, -1.46], "O194": [1.02, 1.46, 0.71], "O73": [-1.77, 0.69, 0.37], "O89": [-0.02, -1.3, 1.56], "Al181": [-0.01, 2.47, 1.68], "Al165": [2.29, -1.6, -1.23], "O135": [-1.16, 1.37, 2.49], "O255": [-2.2, -1.09, -1.86], "Al161": [-0.4, -1.07, -2.87], "Al177": [2.66, 1.73, 0.19], "Ga5": [-1.19, -0.59, 2.93], "O236": [-0.33, 2.77, -1.72], "O222": [3.22, 0.29, -0.57], "Ga9": [1.69, -1.8, 2.21], "O97": [2.64, -1.99, 0.58], "Al166": [-2.44, 2.33, 0.2]}}, "change of HSE06's formation energy in a cell of twice the area, eV": 0.0, "higher_forms_without_the_electronic_search": {"r²SCAN": [{"eV_higher": 0.25, "net_spin_moment_mu_B": 1, "new_bonds_angstrom": {"Ga5–O73": 1.98, "Ga34–O135": 2.1, "O73–Zn271": 1.96, "O82–Al176": 2.17, "O194–Zn271": 1.94, "O236–Zn271": 2.09, "O244–Zn271": 1.91}, "broken_bonds_angstrom": {"Ga5–O96": 2.86, "Ga32–O135": 2.64, "O82–Al149": 2.57}}, {"eV_higher": 0.76, "net_spin_moment_mu_B": 1, "new_bonds_angstrom": {"Ga34–O135": 2.09, "Zn46–O128": 2.05, "O73–Al181": 1.94, "O73–Zn271": 1.86, "O89–Zn271": 2.04, "Al165–O269": 2.13, "O194–Zn271": 2.04, "O244–Zn271": 1.87}, "broken_bonds_angstrom": {"Zn46–O114": 3.17, "Al162–O269": 2.59}}]}}, {"charge": "−1", "formation_energy_eV": {"HSE06": 7.02, "HISS": 7.8, "r²SCAN": 6.19}, "in_HSE06": {"net_spin_moment_mu_B": 0, "atoms": [{"atom": "Zn271", "bonds_angstrom": {"O244": 1.881, "O73": 1.911, "O194": 1.939, "O89": 2.099}, "bond_angles_degrees": [83.8, 93.2, 100.2, 105.0, 119.9, 142.5], "iao_charge": 1.55}, {"atom": "Ga5", "bonds_angstrom": {"O257": 1.901, "O135": 1.919, "O89": 1.929, "O121": 2.055, "O73": 2.059}, "iao_charge": 1.09, "iao_charge_in_the_clean_stack": 1.11}, {"atom": "O96", "bonds_angstrom": {"Ga19": 1.746, "Al143": 1.79}, "bond_angles_degrees": [132.8], "iao_charge": -0.88, "iao_charge_in_the_clean_stack": -0.81}, {"atom": "Ga32", "bonds_angstrom": {"O80": 1.846, "O256": 1.858, "O257": 1.865, "O209": 1.88}, "bond_angles_degrees": [81.5, 97.6, 106.5, 114.1, 115.7, 140.3], "iao_charge": 1.12, "iao_charge_in_the_clean_stack": 1.13}, {"atom": "O135", "bonds_angstrom": {"Al181": 1.748, "Ga5": 1.919, "Ga34": 2.079}, "bond_angles_degrees": [96.1, 113.2, 147.6], "iao_charge": -0.85, "iao_charge_in_the_clean_stack": -0.84}], "new_bonds_angstrom": {"Ga5–O73": 2.06, "Ga34–O135": 2.08, "Zn49–O88": 2.22, "O73–Zn271": 1.91, "O89–Zn271": 2.1, "O194–Zn271": 1.94, "O244–Zn271": 1.88}, "broken_bonds_angstrom": {"Ga5–O96": 2.79, "Ga32–O135": 2.77}, "largest_move_of_a_host_atom_angstrom": {"within 5 Å": 0.7, "beyond": 0.36}, "included_correction_for_periodic_images_eV": 0.05, "near_atoms_angstrom": {"Zn271": [-0.04, 0.02, -0.01], "O244": [0.63, -0.98, -1.46], "O194": [1.01, 1.47, 0.73], "O73": [-1.67, 0.66, 0.77], "O89": [-0.05, -1.31, 1.61], "Ga5": [-1.2, -0.12, 2.61], "Al165": [2.27, -1.57, -1.21], "Al181": [0.04, 2.53, 1.73], "Al161": [-0.44, -1.07, -2.86], "O255": [-2.22, -1.08, -1.85], "Al177": [2.64, 1.73, 0.19], "O222": [3.19, 0.29, -0.59], "O236": [-0.3, 2.74, -1.73], "Al166": [-2.42, 2.16, 0.31], "O97": [2.6, -1.95, 0.6], "Ga9": [1.64, -1.85, 2.25], "O135": [-0.76, 1.69, 3.04], "Al143": [-0.92, -3.14, 1.51], "O257": [-3.03, -0.11, 3.12], "O96": [-1.02, -2.84, 3.27], "O121": [-0.73, -0.27, 4.61], "O209": [-3.8, 2.4, 1.39], "Ga32": [-3.53, 1.69, 3.11], "Ga34": [-1.06, 1.52, 5.09], "O256": [-2.79, 2.15, 4.75], "Ga19": [-0.69, -3.83, 4.66], "O80": [-5.34, 2.02, 3.23]}}, "change of HSE06's formation energy in a cell of twice the area, eV": -0.05}], "to_add_to_HSE06's_formation_energies_eV": {"with Al from amorphous Al₂O₃ that is in equilibrium with the element O": -7.49}, "charges_tried_and_not_held": {"r²SCAN": {"+3": "a hole lay in the stack's own filled states, wholly or in part", "+2": "a hole lay in the stack's own filled states, wholly or in part"}}, "agreement_of_the_functionals": {"formation_energies_of_one_sign": "3 of 3"}, "run_times": ["r²SCAN relaxation in our DFT code, 16 runs (270 atoms): 85 to 1,206 s each on 16 vCPUs (AMD EPYC, Intel Xeon).", "search of the defect's forms with the learned potential PET-MAD, 2 runs (270 atoms): 268 to 412 s each on 16 vCPUs (AMD EPYC).", "r²SCAN single point with a search for lower states in our DFT code (270 atoms): 137 s on 16 vCPUs (AMD EPYC).", "r²SCAN rough single points on the proposed forms in our DFT code, 3 runs (270 atoms): 67 to 310 s each on 16 vCPUs (AMD EPYC, Intel Xeon).", "relaxations with a learned potential, and not DFT, 6 runs (270 atoms): 10 to 20 s each on one shared H100.", "r²SCAN relaxation in our DFT code, 7 runs (270 atoms): 13 to 29 s each on one H100.", "r²SCAN single point with a search for lower states in our DFT code, 3 runs (270 atoms): 13 to 16 s each on one H100.", "HSE06 relaxation in our DFT code, 2 runs (270 to 540 atoms): 25 to 29 s each on one H200.", "HSE06 single point with a search for lower states in our DFT code (270 atoms): 588 s on 32 vCPUs (AMD EPYC).", "HSE06 relaxation in our DFT code, 3 runs (270 atoms): 737 to 1,260 s each on 16 vCPUs (AMD EPYC 9755, Intel Xeon).", "HSE06 relaxation in our DFT code, 2 runs (270 atoms): 423 to 490 s each on 32 vCPUs (AMD EPYC).", "HSE06 single point with a search for lower states in our DFT code, 4 runs (270 atoms): 37 to 70 s each on one H100.", "HISS single point with a search for lower states in our DFT code, 3 runs (270 atoms): 51 to 58 s each on one H100.", "HISS single point with a search for lower states in our DFT code (270 atoms): 559 s on 32 vCPUs (AMD EPYC).", "TASK single point with a search for lower states in our DFT code, 3 runs (270 atoms): 12 to 15 s each on one H100.", "TASK single point with a search for lower states in our DFT code (270 atoms): 145 s on 16 vCPUs (AMD EPYC).", "HSE06 relaxation in our DFT code, 3 runs (540 atoms): 54 to 103 s each on one H100."]}